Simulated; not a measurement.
{"series": "Ni in the voids of amorphous Ta–Si–N with about 2.5 to 3 Ta to each Si", "what_changes": "the share of N", "about": "These values are gathered from the members' own records, and the series may have further members that aren't given here. A pair of members is compared in the methods that have both. The methods disagree on it if two put it in opposite orders, each by more than any stated margin, and it's otherwise too close to tell if one is within that margin. Signs are counted likewise. A percentage is null where the mean size is within the margin. Agreement between methods doesn't show that they're right.", "quantities": [{"quantity": "the mean solution energy of an extra atom that was put into a void, against its element, in eV", "methods_and_checks": ["Plane-wave PAW DFT, on paths that a learned potential proposed, in cells of 100 to 120 atoms that learned potentials quenched. The other methods are single points on them, and PBEsol's and RPBE's are scaled to their own volumes. This missed its check. It rests on three loose measurements of Cu's activation energy, with a mark of 25% on average. The last probably includes the energy of solution, and our mean top over the element is 58% under it. We found no value that we could use for amorphous Ta–N, Ta–Si–N, Ti–Si–N, W–N or a carbide. In 32 scored cases in metallic glasses the same barrier was on average 53% off, and too low in all. So these single hops' barriers and rates shouldn't be taken for those of long-range diffusion. No solution energy was checked. Sites differ, so in nitrides and carbides a case's mean solution energy has a standard error of about 0.24 eV (34% of its typical size), and its mean barrier one of 0.23 eV (18%). In other hosts those are 0.16 eV (26%) and 0.18 eV (16%)."], "members": [{"member": "amorphous Ta₇₅Si₂₅"}, {"member": "amorphous Ta₅₀Si₂₀N₃₀"}, {"member": "amorphous Ta₃₆Si₁₄N₅₀"}]}, {"quantity": "the mean barrier of the lowest single hop that was found from where it came to rest, in eV", "methods_and_checks": ["Plane-wave PAW DFT, on paths that a learned potential proposed, in cells of 100 to 120 atoms that learned potentials quenched. The other methods are single points on them, and PBEsol's and RPBE's are scaled to their own volumes. This missed its check. It rests on three loose measurements of Cu's activation energy, with a mark of 25% on average. The last probably includes the energy of solution, and our mean top over the element is 58% under it. We found no value that we could use for amorphous Ta–N, Ta–Si–N, Ti–Si–N, W–N or a carbide. In 32 scored cases in metallic glasses the same barrier was on average 53% off, and too low in all. So these single hops' barriers and rates shouldn't be taken for those of long-range diffusion. No solution energy was checked. Sites differ, so in nitrides and carbides a case's mean solution energy has a standard error of about 0.24 eV (34% of its typical size), and its mean barrier one of 0.23 eV (18%). In other hosts those are 0.16 eV (26%) and 0.18 eV (16%)."], "members": [{"member": "amorphous Ta₇₅Si₂₅"}, {"member": "amorphous Ta₅₀Si₂₀N₃₀"}, {"member": "amorphous Ta₃₆Si₁₄N₅₀"}]}, {"quantity": "the mean energy at that hop's top, against the guest's element, in eV", "methods_and_checks": ["Plane-wave PAW DFT, on paths that a learned potential proposed, in cells of 100 to 120 atoms that learned potentials quenched. The other methods are single points on them, and PBEsol's and RPBE's are scaled to their own volumes. This missed its check. It rests on three loose measurements of Cu's activation energy, with a mark of 25% on average. The last probably includes the energy of solution, and our mean top over the element is 58% under it. We found no value that we could use for amorphous Ta–N, Ta–Si–N, Ti–Si–N, W–N or a carbide. In 32 scored cases in metallic glasses the same barrier was on average 53% off, and too low in all. So these single hops' barriers and rates shouldn't be taken for those of long-range diffusion. No solution energy was checked. Sites differ, so in nitrides and carbides a case's mean solution energy has a standard error of about 0.24 eV (34% of its typical size), and its mean barrier one of 0.23 eV (18%). In other hosts those are 0.16 eV (26%) and 0.18 eV (16%)."], "members": [{"member": "amorphous Ta₇₅Si₂₅"}, {"member": "amorphous Ta₅₀Si₂₀N₃₀"}, {"member": "amorphous Ta₃₆Si₁₄N₅₀"}]}]}